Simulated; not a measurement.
{"series": "Added Cl atoms in amorphous In–Ga–Zn oxides in which Zn is 5/6 of the cations", "what_changes": "how much of the rest is Ga, in place of In, and the rate of cooling where the members' names differ in it", "about": "These values are gathered from the members' own records, and the series may have further members that aren't given here. A pair of members is compared in the methods that have both. The methods disagree on it if two put it in opposite orders, each by more than any stated margin, and it's otherwise too close to tell if one is within that margin. Signs are counted likewise. A percentage is null where the mean size is within the margin. Agreement between methods doesn't show that they're right.", "quantities": [{"quantity": "the mean over sites of the barrier of the lowest hop found at charge −1 (Cl moves to another place), in eV", "methods_and_checks": ["Plane-wave PAW DFT in our DFT code, in periodic amorphous cells of about 72 metal atoms that a learned potential quenched and r²SCAN relaxed. r²SCAN found the structures, and the hybrids are single points there. DD-PBE0 has 1/ε∞ of exact exchange, and HISS is a double range-separated hybrid. Each site is an O that was chosen at random, apart from its cell's others. \"HSE06, relaxed\" is no single point, but has each structure converged again in HSE06. At each charge DFT relaxed starting structures about the site. Where a first round of those gave a form of the wanted sort, with an even number of electrons, a learned potential proposed more. The lowest form of that sort was taken, which needn't be the lowest in the cell. Where hops were searched, it then settled, step by step, into any lower minimum that it reaches with its charge kept, either over less than 0.2 eV or, if that minimum is no hop away, by a way no higher than its lowest hop. The film wasn't annealed about it. Only the ion Cl⁻ was searched, between the film's atoms or in the place of an O that it pushes out. The first starts lay within about 3.5 Å of the chosen O, and were followed wherever they relaxed to. A hop moves the defect by over 1.5 Å, or changes which anions are bonded to each other. It keeps its charge all the way, and in r²SCAN has a barrier back of at least 0.15 eV. Ways on which the charge leaves for a band weren't aimed at, and don't count. A move of under 2.5 Å counts only if the ion both loses a metal and gains one. Changing places with an O was hardly searched. A hop may only cross the void that it's in, and leaving that can take several times as much, so the lowest doesn't show how mobile it is. A hop's barrier is r²SCAN's highest saddle over the start, with no zero-point energy or correction for images. Where it has several, those within 0.1 eV of that one were tested too, and some lower ones, as where its prefactor is large. Its rate adds the waiting time over any of them that lengthens the wait by a quarter or more in some method. An untested one may still be the slowest. A rate is along that one way, and counts no time in any minimum but the start. A hop's end may fall further. A single hop may be undone, so these aren't the activation energies of diffusion. A hop is a site's lowest of its sort in r²SCAN, even where the defect would sooner ionise. A site has no value where none of that sort was converged, and may have none where its search suggests a lower one, so those that have one needn't be typical. Nor has it one in a method in which the hop is shallow, with a filled level at its start or a counted saddle over the conduction edge or within 0.3 eV of it. Of a site's hops that end with the same sort of bonds among anions, only the lowest counts, and none does where a lower way was left unjoined. Two sites that lead to one form and hop count once. The methods share their sites, so they can agree on a difference that is only the sites' scatter. At 14 sites of seven such defects in two compositions, r²SCAN's search was repeated with about twice the starts and paths. Two, of F and Cl in an O's place, found lower starts and hadn't ended. Of the others' 14 lowest barriers, eight stayed within 0.05 eV, and six fell, by 3 to 23%, so a lower hop is often missed. Converged again in cells four times as large, in r²SCAN at the lower cutoff, 13 barriers moved by 0.06 eV (root mean square; 4% of their mean), and one of them by about 20%. Another, which moves 26 atoms, didn't converge there. At the same structures, 94 r²SCAN barriers, none of them O₂'s, differed in VASP by 0.05 eV (root mean square; 4% of their mean), and the oxide ion's by 9%. Against the RPA at the same structures, 131 barriers of F, Cl, N₂ and the oxide ion differed by 8% in r²SCAN, 4% in HSE06, 5% in DD-PBE0 and 14% in HISS (root mean squares, over their mean of 1.3 eV). These defects' prefactors weren't tested, and nor was the harmonic approximation. We know of no measured barrier or rate that is surely this defect's, so these values are unchecked."], "members": [{"member": "In:Ga:Zn = 1:0:5, cooled at 30 K/ps", "note": "Over 5 of 6 sites, with a standard error of about 0.17.", "r²SCAN": 1.36, "HSE06": 1.42, "DD-PBE0": 1.43, "HISS": 1.55, "HSE06, relaxed": 1.42}, {"member": "In:Ga:Zn = 0:1:5, cooled at 30 K/ps", "note": "Over 7 of 7 sites, with a standard error of about 0.23.", "r²SCAN": 1.27, "HSE06": 1.31, "DD-PBE0": 1.32, "HISS": 1.37, "HSE06, relaxed": 1.31}], "agreement": {"margin": 0.33, "all methods": {"on_each_member's_sign": {"agree": 2, "disagree": 0}, "on_each_pair's_order": {"agree": 0, "disagree": 0, "too_close_to_tell": 1}}, "HSE06 against r²SCAN": {"on_each_member's_sign": {"agree": 2, "disagree": 0}, "on_each_pair's_order": {"agree": 0, "disagree": 0, "too_close_to_tell": 1}, "mean_difference": 0.05, "mean_absolute_difference_as_percent_of_the_mean_size": 3.8, "mean_absolute_difference_in_changes_between_members_as_percent_of_their_mean_size": null}, "DD-PBE0 against r²SCAN": {"on_each_member's_sign": {"agree": 2, "disagree": 0}, "on_each_pair's_order": {"agree": 0, "disagree": 0, "too_close_to_tell": 1}, "mean_difference": 0.06, "mean_absolute_difference_as_percent_of_the_mean_size": 4.6, "mean_absolute_difference_in_changes_between_members_as_percent_of_their_mean_size": null}, "HISS against r²SCAN": {"on_each_member's_sign": {"agree": 2, "disagree": 0}, "on_each_pair's_order": {"agree": 0, "disagree": 0, "too_close_to_tell": 1}, "mean_difference": 0.145, "mean_absolute_difference_as_percent_of_the_mean_size": 11.0, "mean_absolute_difference_in_changes_between_members_as_percent_of_their_mean_size": null}, "HSE06, relaxed against r²SCAN": {"on_each_member's_sign": {"agree": 2, "disagree": 0}, "on_each_pair's_order": {"agree": 0, "disagree": 0, "too_close_to_tell": 1}, "mean_difference": 0.05, "mean_absolute_difference_as_percent_of_the_mean_size": 3.8, "mean_absolute_difference_in_changes_between_members_as_percent_of_their_mean_size": null}}}, {"quantity": "the mean over sites of log10 of the rate per second of the lowest hop found at charge −1 (Cl moves to another place), at 400 °C", "methods_and_checks": ["Plane-wave PAW DFT in our DFT code, in periodic amorphous cells of about 72 metal atoms that a learned potential quenched and r²SCAN relaxed. r²SCAN found the structures, and the hybrids are single points there. DD-PBE0 has 1/ε∞ of exact exchange, and HISS is a double range-separated hybrid. Each site is an O that was chosen at random, apart from its cell's others. \"HSE06, relaxed\" is no single point, but has each structure converged again in HSE06. At each charge DFT relaxed starting structures about the site. Where a first round of those gave a form of the wanted sort, with an even number of electrons, a learned potential proposed more. The lowest form of that sort was taken, which needn't be the lowest in the cell. Where hops were searched, it then settled, step by step, into any lower minimum that it reaches with its charge kept, either over less than 0.2 eV or, if that minimum is no hop away, by a way no higher than its lowest hop. The film wasn't annealed about it. Only the ion Cl⁻ was searched, between the film's atoms or in the place of an O that it pushes out. The first starts lay within about 3.5 Å of the chosen O, and were followed wherever they relaxed to. A hop moves the defect by over 1.5 Å, or changes which anions are bonded to each other. It keeps its charge all the way, and in r²SCAN has a barrier back of at least 0.15 eV. Ways on which the charge leaves for a band weren't aimed at, and don't count. A move of under 2.5 Å counts only if the ion both loses a metal and gains one. Changing places with an O was hardly searched. A hop may only cross the void that it's in, and leaving that can take several times as much, so the lowest doesn't show how mobile it is. A hop's barrier is r²SCAN's highest saddle over the start, with no zero-point energy or correction for images. Where it has several, those within 0.1 eV of that one were tested too, and some lower ones, as where its prefactor is large. Its rate adds the waiting time over any of them that lengthens the wait by a quarter or more in some method. An untested one may still be the slowest. A rate is along that one way, and counts no time in any minimum but the start. A hop's end may fall further. A single hop may be undone, so these aren't the activation energies of diffusion. A hop is a site's lowest of its sort in r²SCAN, even where the defect would sooner ionise. A site has no value where none of that sort was converged, and may have none where its search suggests a lower one, so those that have one needn't be typical. Nor has it one in a method in which the hop is shallow, with a filled level at its start or a counted saddle over the conduction edge or within 0.3 eV of it. Of a site's hops that end with the same sort of bonds among anions, only the lowest counts, and none does where a lower way was left unjoined. Rates are from harmonic transition-state theory with quantum modes and no thermal expansion, times Skodje and Truhlar's tunnelling factor for a parabolic barrier. A prefactor is one saddle's rate divided by exp(−barrier/kT), so it includes the zero-point energy, which the barrier leaves out. Every method's rate has r²SCAN's prefactor, in which any other mode within 15 cm⁻¹ of zero counts as 15. Two sites that lead to one form and hop count once. The methods share their sites, so they can agree on a difference that is only the sites' scatter. At 14 sites of seven such defects in two compositions, r²SCAN's search was repeated with about twice the starts and paths. Two, of F and Cl in an O's place, found lower starts and hadn't ended. Of the others' 14 lowest barriers, eight stayed within 0.05 eV, and six fell, by 3 to 23%, so a lower hop is often missed. Converged again in cells four times as large, in r²SCAN at the lower cutoff, 13 barriers moved by 0.06 eV (root mean square; 4% of their mean), and one of them by about 20%. Another, which moves 26 atoms, didn't converge there. At the same structures, 94 r²SCAN barriers, none of them O₂'s, differed in VASP by 0.05 eV (root mean square; 4% of their mean), and the oxide ion's by 9%. Against the RPA at the same structures, 131 barriers of F, Cl, N₂ and the oxide ion differed by 8% in r²SCAN, 4% in HSE06, 5% in DD-PBE0 and 14% in HISS (root mean squares, over their mean of 1.3 eV). These defects' prefactors weren't tested, and nor was the harmonic approximation. We know of no measured barrier or rate that is surely this defect's, so these values are unchecked."], "members": [{"member": "In:Ga:Zn = 1:0:5, cooled at 30 K/ps", "note": "Over 4 of 6 sites, with a standard error of about 1.31. Those that have it needn't be typical.", "r²SCAN": 3.4, "HSE06": 3.1, "DD-PBE0": 3.1, "HISS": 2.5, "HSE06, relaxed": 3.1}, {"member": "In:Ga:Zn = 0:1:5, cooled at 30 K/ps", "note": "Over 7 of 7 sites, with a standard error of about 1.83.", "r²SCAN": 2.9, "HSE06": 2.6, "DD-PBE0": 2.6, "HISS": 2.1, "HSE06, relaxed": 2.6}], "agreement": {"margin": 2.59, "all methods": {"on_each_member's_sign": {"agree": 0, "disagree": 0, "too_close_to_tell": 2}, "on_each_pair's_order": {"agree": 0, "disagree": 0, "too_close_to_tell": 1}}, "HSE06 against r²SCAN": {"on_each_member's_sign": {"agree": 2, "disagree": 0}, "on_each_pair's_order": {"agree": 0, "disagree": 0, "too_close_to_tell": 1}, "mean_difference": -0.3, "mean_absolute_difference_as_percent_of_the_mean_size": 9.5, "mean_absolute_difference_in_changes_between_members_as_percent_of_their_mean_size": null}, "DD-PBE0 against r²SCAN": {"on_each_member's_sign": {"agree": 2, "disagree": 0}, "on_each_pair's_order": {"agree": 0, "disagree": 0, "too_close_to_tell": 1}, "mean_difference": -0.3, "mean_absolute_difference_as_percent_of_the_mean_size": 9.5, "mean_absolute_difference_in_changes_between_members_as_percent_of_their_mean_size": null}, "HISS against r²SCAN": {"on_each_member's_sign": {"agree": 0, "disagree": 0, "too_close_to_tell": 2}, "on_each_pair's_order": {"agree": 0, "disagree": 0, "too_close_to_tell": 1}, "mean_difference": -0.85, "mean_absolute_difference_as_percent_of_the_mean_size": 27.0, "mean_absolute_difference_in_changes_between_members_as_percent_of_their_mean_size": null}, "HSE06, relaxed against r²SCAN": {"on_each_member's_sign": {"agree": 2, "disagree": 0}, "on_each_pair's_order": {"agree": 0, "disagree": 0, "too_close_to_tell": 1}, "mean_difference": -0.3, "mean_absolute_difference_as_percent_of_the_mean_size": 9.5, "mean_absolute_difference_in_changes_between_members_as_percent_of_their_mean_size": null}}}, {"quantity": "the mean over sites of the formation energy at charge −1, in eV", "methods_and_checks": ["Plane-wave PAW DFT in our DFT code, in periodic amorphous cells of about 72 metal atoms that a learned potential quenched and r²SCAN relaxed. r²SCAN found the structures, and the hybrids are single points there. DD-PBE0 has 1/ε∞ of exact exchange, and HISS is a double range-separated hybrid. Each site is an O that was chosen at random, apart from its cell's others. \"HSE06, relaxed\" is no single point, but has each structure converged again in HSE06. At each charge DFT relaxed starting structures about the site. Where a first round of those gave a form of the wanted sort, with an even number of electrons, a learned potential proposed more. The lowest form of that sort was taken, which needn't be the lowest in the cell. Where hops were searched, it then settled, step by step, into any lower minimum that it reaches with its charge kept, either over less than 0.2 eV or, if that minimum is no hop away, by a way no higher than its lowest hop. The film wasn't annealed about it. Only the ion Cl⁻ was searched, between the film's atoms or in the place of an O that it pushes out. The first starts lay within about 3.5 Å of the chosen O, and were followed wherever they relaxed to. A formation energy has the Fermi level at the same method's conduction edge, counts Cl from ½Cl₂ at rest, and has Kumagai and Oba's correction for a charge's images. A site that has no such form, as one that traps nothing, has no value. Two sites that lead to one form count once. The methods share their sites, so they can agree on a difference that is only the sites' scatter. At 30 sites of ten such defects in three compositions, r²SCAN's search was repeated with up to twice the starts and other random shakes. Of their 55 forms, 51 kept their energy within 0.05 eV. The other four differed by 0.3 to 0.5 eV (20 to 35% of r²SCAN's mean gap), two each way, so a search can miss a lower form. In cells four times as large, relaxed again in r²SCAN at the lower cutoff and with no new search, 55 formation energies moved by 0.13 eV, and 39 levels by 0.12 (root mean squares; both about 9% of that gap). Those of charged added O, of two holes and of two trapped electrons moved by up to 0.5. At the same structures, 16 r²SCAN levels differed in VASP by 0.04 eV, and 47 formation energies by 0.08 (root mean squares; 3 and 6% of that gap). No energy or level of this defect in an amorphous film was compared with a measurement, so those and their trends with composition are unchecked. In crystals, the enthalpies of making ZnCl₂, GaCl₃ and InCl₃ from their metals' oxides and Cl₂, with O₂ given off, were compared with measured ones, at 298 K and with r²SCAN's harmonic modes. HSE06's were 0.06 eV off for each Cl (a root mean square; 25% of these small enthalpies), within our bar of 0.2 eV, r²SCAN's 28%, DD-PBE0's 24% and HISS's 9%. HSE06's changes between metals were off by 12% of the measured changes, within our bar of 50%. None has dispersion, which would lower these open crystals, so errors may cancel there. HSE06's gap of amorphous InGaZnO₄ is 21% under measured ones, and DD-PBE0's and HISS's are 8 to 9% over."], "members": [{"member": "In:Ga:Zn = 1:0:5, cooled at 30 K/ps", "note": "Over 6 of 6 sites, with a standard error of about 0.16. Hops were searched at 6 sites, which lets a form settle lower.", "r²SCAN": -0.75, "HSE06": -0.64, "DD-PBE0": -0.99, "HISS": -1.32, "HSE06, relaxed": -0.66}, {"member": "In:Ga:Zn = 0:1:5, cooled at 30 K/ps", "note": "Over 7 of 7 sites, with a standard error of about 0.15. Hops were searched at 6 sites, which lets a form settle lower.", "r²SCAN": -1.54, "HSE06": -1.45, "DD-PBE0": -1.95, "HISS": -1.97, "HSE06, relaxed": -1.46}], "agreement": {"margin": 0.22, "all methods": {"on_each_member's_sign": {"agree": 2, "disagree": 0}, "on_each_pair's_order": {"agree": 1, "disagree": 0}}, "HSE06 against r²SCAN": {"on_each_member's_sign": {"agree": 2, "disagree": 0}, "on_each_pair's_order": {"agree": 1, "disagree": 0}, "mean_difference": 0.1, "mean_absolute_difference_as_percent_of_the_mean_size": 8.7, "mean_absolute_difference_in_changes_between_members_as_percent_of_their_mean_size": 2.5}, "DD-PBE0 against r²SCAN": {"on_each_member's_sign": {"agree": 2, "disagree": 0}, "on_each_pair's_order": {"agree": 1, "disagree": 0}, "mean_difference": -0.325, "mean_absolute_difference_as_percent_of_the_mean_size": 28.4, "mean_absolute_difference_in_changes_between_members_as_percent_of_their_mean_size": 21.5}, "HISS against r²SCAN": {"on_each_member's_sign": {"agree": 2, "disagree": 0}, "on_each_pair's_order": {"agree": 1, "disagree": 0}, "mean_difference": -0.5, "mean_absolute_difference_as_percent_of_the_mean_size": 43.7, "mean_absolute_difference_in_changes_between_members_as_percent_of_their_mean_size": 17.7}, "HSE06, relaxed against r²SCAN": {"on_each_member's_sign": {"agree": 2, "disagree": 0}, "on_each_pair's_order": {"agree": 1, "disagree": 0}, "mean_difference": 0.085, "mean_absolute_difference_as_percent_of_the_mean_size": 7.4, "mean_absolute_difference_in_changes_between_members_as_percent_of_their_mean_size": 1.3}}}]}